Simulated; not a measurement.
{"property": "XPS core-level shifts at a defect", "host": "α-Al₂O₃", "formula": "Al2O3", "space_group": "R-3c", "defect": "La on a site of Al next to an interstitial H", "symbol": "La_Al–H_i(+1)", "charge": 1, "series": ["Core-level shifts of the host's atoms around a guest on a site of Al next to an interstitial H in α-Al₂O₃"], "method": "Every value is calculated by DFT, and not measured, in the plane-wave PAW program VASP 6.6.1. The cell has 190 sites, on a lattice from r²SCAN in our DFT code, with one mean-value k-point, a cutoff of 410 eV and the PAW files Al_GW, H, La and O. The start is the lowest state of this charge in an earlier search of many sites, shapes and spins, in r²SCAN and HSE06. Its relaxation is in the meta-GGA r²SCAN, as a closed shell. That state's bonds, charges and core levels are used to choose at most three atoms, within 5.5 Å of the defect. On that structure, r²SCAN, the screened hybrid HSE06 and the GGA PBEsol give each one's binding energy as the difference of two total energies (ΔSCF), without and with a whole core hole. Its electron leaves the cell, the valence electrons relax, and the atoms and the other core electrons are held. The hole has no spin, and there is no spin–orbit coupling. Such an energy holds a constant of the PAW file, so only its shift is given, from a reference in the same supercell. Our own code aligns each cell with the perfect one by its far atoms' core levels, and takes out the potential of a charged defect's images, as Kumagai and Oba's point charges (Phys. Rev. B 89, 195205) in the crystal's calculated static permittivity. Bader charges are from critic2, with the smooth valence density summed in the whole density's basins, so they can differ from all-electron ones. The warm-ups start from neutral atoms' density, which in a charged cell draws a harmless warning from VASP's mixer (BRMIX).", "definitions": "A positive shift is to a higher binding energy. It's that between two peaks of one sample, with one Fermi level, in the limit of few defects. A defect that moves the Fermi level also moves all the peaks together, which isn't counted. A charged defect's own potential is counted, with no screening by free carriers or by a nearby defect of the other sign. The initial-state part is from the Kohn–Sham core level in the ground state, and the screening part is the rest, which is negative where the electrons screen the hole better than at the reference. The final state is the one that an SCF with a closed shell reached, and there are no satellites, widths or intensities. Few atoms lie beside a dilute defect, so a shift doesn't show that its peak could be seen. A small v is a vacancy.", "lab_check": "This method missed its lab check, whose mark was a mean miss of 25%. On 36 shifts of a host's atom with one or two known bonds changed, r²SCAN's mean miss was 0.63 eV, or 56% of the measured shifts' mean size (59% in HSE06 and 52% in PBEsol). Of the 34 that were measured at 0.3 eV or more, it gave 33 the right sign and 1 almost no shift, but it gave the smaller shift of Si–H in silicon the wrong sign. All are lines of O, C, Si, Ge or As, so no metal's line was checked, and none was measured at a lone defect in a bulk crystal. They are of the same bond at a surface, at an interface or in a film, where its strain, screening and charge differ. Our shift was too large in 13 of the 14 where our defect was charged (mostly O–H), and too small in 15 of the 22 where it was neutral. On 6 shifts between two forms of a guest, mostly in heavily doped or implanted samples, r²SCAN's mean miss was 2.55 eV (89%), with every sign right. Most of that miss is from two shifts in SiO₂ between forms of opposite charge, which it made about 2.5 times too large.", "known_error": "In our tests in r²SCAN, a cell about twice as large moved 35 shifts at 16 charged defects by a mean 0.02 eV (1.5% of their mean size) and at most 0.08, and 12 shifts at 6 neutral ones by a mean 0.04 eV (6%) and at most 0.15, at a deep defect in silicon. A cutoff of 600 eV with harder PAW files for the light elements moved 20 shifts by a mean 0.01 eV (0.7%). Like atoms' core levels in the perfect cells differ by up to 0.04 eV, and mostly by under 0.01, so a shift of under 0.1 eV means little. Searching 61 defects again, with three times the random moves, found a lower state at 7 of their 183 stable charges (4%).", "notes": ["H has no core level.", "La's own line isn't given, as charge that falls into its 4f shell splits that line.", "In our tests on a few gas molecules, the frozen core of this PAW file for Al put two Al 2p shifts a mean 0.15 eV (12%) off all-electron ΔSCF's in PySCF."], "lines": [{"line": "O 1s", "atom": "O3", "which": "an O that is bonded to H, and is on or near a site of its own, 1.0 Å from the nearest part of the defect", "neighbours_in_r²SCAN": "1 H at 0.99 Å, 3 Al at 1.93 to 2.15 Å and 1 La at 2.59 Å", "Bader_charge_in_r²SCAN_e": -1.55, "against": "the line of O in the perfect crystal", "shift_eV": {"r²SCAN": 2.21, "HSE06": 2.23, "PBEsol": 2.05}, "agreement_between_methods": "The three methods agree on the sign. They span 0.18 eV, or 8% of their mean size.", "parts_in_r²SCAN_eV": {"initial_state": 2.09, "screening": 0.12}, "alignment_and_images_included_in_r²SCAN_eV": 0.5, "reference_sites_in_r²SCAN": [{"neighbours": "4 Al at 1.86 to 1.97 Å", "Bader_charge_e": -1.67}]}, {"line": "Al 2p", "atom": "Al11", "which": "of the Al at and around the defect, the one with the largest initial-state shift, which is on or near a site of its own, 2.3 Å from the nearest part of the defect", "neighbours_in_r²SCAN": "6 O at 1.84 to 1.98 Å", "Bader_charge_in_r²SCAN_e": 2.51, "against": "the line of Al in the perfect crystal", "shift_eV": {"r²SCAN": 0.57, "HSE06": 0.57, "PBEsol": 0.55}, "agreement_between_methods": "The three methods agree on the sign. They span 0.02 eV, or 4% of their mean size.", "parts_in_r²SCAN_eV": {"initial_state": 0.57, "screening": 0.0}, "alignment_and_images_included_in_r²SCAN_eV": 0.49, "reference_sites_in_r²SCAN": [{"neighbours": "6 O at 1.86 to 1.97 Å", "Bader_charge_e": 2.51}]}], "structure_in_r²SCAN": {"shape": "One H lies between the sites, with 1 O at 0.99 Å. One La lies 0.55 Å from a 6-fold site of Al, with 10 O at 2.13 to 3.06 Å. Those two atoms are 3.38 Å apart.", "largest_force_eV_per_Å": 0.02, "nearest_and_most_shifted_atoms": {"columns": "atom, x, y and z (Å from the defect's middle), Bader charge (e), and initial-state shift (eV; Al 2p and O 1s) from its own site in the perfect crystal, or for one of the defect's own atoms from its reference", "rows": ["H1 0.899 -0.348 -1.386 +0.67 –", "La2 -0.899 0.348 1.387 +2.06 –", "O3 0.753 0.243 -0.608 -1.55 +2.09", "O4 -0.135 -1.069 -2.625 -1.66 +0.58", "O5 2.236 0.477 -2.679 -1.67 +0.44", "Al6 -1.016 0.411 -1.811 +2.51 +0.47", "O7 -3.003 0.273 1.693 -1.57 -0.03", "O8 0.086 2.227 1.676 -1.57 +0.02", "O9 0.277 -1.413 1.730 -1.58 +0.07", "Al10 1.646 -1.165 0.453 +2.50 +0.50", "Al11 1.547 1.817 -1.387 +2.51 +0.57", "O12 0.790 -2.505 -0.498 -1.67 +0.40", "Al13 1.502 -1.010 -3.554 +2.51 +0.35", "O14 -1.695 -0.913 -0.578 -1.62 +0.09", "O15 -1.608 1.717 -0.577 -1.62 +0.12", "O16 3.179 -0.915 -0.490 -1.67 +0.43", "O17 -1.610 -1.070 3.727 -1.66 +0.59", "O18 -1.771 1.712 3.724 -1.66 +0.57", "O19 0.722 0.464 3.744 -1.67 +0.66", "O20 2.206 0.234 1.668 -1.67 +0.61"]}, "primitive_cell_Å": ["-4.7596 0.0000 0.0000", "2.3798 -4.1219 0.0000", "-2.3798 1.3740 4.3321"], "supercell_matrix": [[-2, -3, -1], [0, 2, -1], [3, 0, -1]], "nearest_image_Å": 12.7}, "run_times": ["r²SCAN relaxation in VASP, with core levels and a triplet's single point (191 atoms): 1,005 s on 16 vCPUs (Intel Xeon).", "r²SCAN relaxation of the perfect cell in VASP, with core levels and Bader charges (190 atoms): 284 s on 16 vCPUs (AMD EPYC).", "r²SCAN single point in VASP, and its Bader charges in critic2, 2 runs (190 to 191 atoms): 226 to 233 s each on 16 vCPUs (AMD EPYC, Intel Xeon).", "r²SCAN single points without a core hole and with each, in VASP, from a semilocal warm-up, 3 runs (190 to 191 atoms): 305 to 602 s each on 16 vCPUs (AMD EPYC, Intel Xeon).", "HSE06 single point without a core hole, in VASP, from a semilocal warm-up, 2 runs (190 to 191 atoms): 979 to 1,024 s each on 16 vCPUs (AMD EPYC).", "HSE06 single point with a core hole, in VASP, from a semilocal warm-up, 4 runs (190 to 191 atoms): 1,090 to 1,415 s each on 16 vCPUs (AMD EPYC, Intel Xeon).", "PBEsol single points without a core hole and with each, in VASP, from a semilocal warm-up, 3 runs (190 to 191 atoms): 177 to 367 s each on 16 vCPUs (AMD EPYC).", "PBEsol single point without a core hole, in VASP, from a semilocal warm-up (190 atoms): 63 s on 16 vCPUs (Intel Xeon)."]}